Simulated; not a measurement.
{"film": "amorphous Hf₂Si₂O₅N₂", "gas": "Ar", "method": "Plane-wave PAW DFT in VASP 6.6.1, at Γ, in fixed periodic cells with one neutral molecule or atom of the gas. The learned potential PET-MAD-S 1.6, with D3, proposed the sites and paths, and chose the optimiser's steps. Any structure here was then relaxed on r²SCAN+rVV10's own forces, with a cutoff of 400 eV and VASP's standard PAW datasets for most non-metals. Those settings also gave the vibrations, and leave multiple bonds such as N₂'s about 1% too long. Energies are single points at those structures, with more accurate datasets and a cutoff of 600 eV, in r²SCAN+rVV10, rev-vdW-DF2, PBE0-D3(BJ) and r²SCAN. The last lacks long-range dispersion, and any of them may prefer another site or path than the first's. Spin is assumed to be absent. Energies have no zero-point or thermal term, unless they say so.", "cells": "The film is modelled by 6 periodic cells, with no surface, which were chosen from 12 for a low energy, a wide gap and few dangling bonds. First the learned potential PET-MAD-S 1.6 quenched them from the melt at a median of about 70 K/ps, with springs to keep hot anions from pairing. r²SCAN, in an earlier build of our DFT code, then aged each by keeping whichever of over 100 local disturbances lowered it, and r²SCAN+rVV10 relaxed it to zero stress. This case tried 5 of them, with their atoms relaxed again in VASP.", "check_against_measurements": "This case has no verdict of its own. r²SCAN+rVV10's medians, with zero-point energy, were compared with measurements by marks that were set beforehand. Plain, melt-quenched amorphous SiO₂ passes, against silica glass. For He, Ne, H₂, O₂, Ar and N₂ the barriers to diffusion are off by 0.11 eV (14%) on average, and the permeabilities, at 200 to 1,000 °C, by a factor of 5. With Kr too, the permeabilities' activation energies are off by 0.16 eV (19%). Ar's barriers are too high, and O₂'s and N₂'s too low. SiO₂ of ordinary density that was built by bond switching is too open: its permeabilities are about 30 times too high, and their activation energies just miss their mark of 25%. A looser set of four barriers to diffusion, whose real films may differ from these cells, is off by 44%, and misses its mark of 35%. He's in amorphous ZrSiO₄ is within 1%, and water's is too low by under 10% in SiO₂ and by about a quarter in porous SiCOH, but H₂'s in hydrogenated carbon is six times too high. Against membranes that probably have pores or defects, with no mark, the activation energies of He and H₂ in SiC:H are six to eight times too high, and in the most methylated SiCOH, He's is about 20% too high and CO₂'s a third of the measured one. So a deposited film may pass a gas far more easily than these cells do.", "known_errors": "These are of the barrier to permeation in r²SCAN+rVV10, with percentages of the values' mean size. A case's cells scatter by 0.42 eV (37%) on average, as a standard deviation, so a median of five is itself rough. In cells of 22 films, nearly all of light elements, eight k-points or single points in a second code (our DFT code) each moved it by under 0.01 eV (under 1%) on average. Relaxing at the final settings moved it by 0.02 eV (1%), mostly through one cell that fell by a fifth. In the learned potential, eight copies of the cell with one molecule lowered it by 0.04 eV (3%) on average, and by up to 0.12 eV, in the 20 that converged. A harder search from another seed gave the same value, to 0.03 eV, in 24 of 28 cells, a lower one in two, a higher one in one, and no path in one. ", "film_alone": {"atoms_in_a_cell": {"Hf": 20, "N": 20, "O": 50, "Si": 20}, "density_g_per_cm3": 6.2, "median_gap_at_Γ_eV": {"r²SCAN+rVV10": 3.24, "rev-vdW-DF2": 2.83, "PBE0-D3(BJ)": 5.04, "r²SCAN": 3.29}}, "definitions": "A cell's path is the lowest that was found on which the gas can go on without end, in any one direction, through the periodic film. A window is a narrow place between two voids, and a top is a maximum of the energy along a path. The barrier to permeation is the highest top's energy minus the free gas's, and is negative where the whole path lies below that. The barrier to diffusion is that top's energy minus the cell's lowest site's, for a gas that has come to equilibrium among the sites. The gas has to stay whole, with no new covalent bond, though it may bind to a metal's ion, and H₂O, NH₃, HF and H₂ to any cation. Nothing here includes pinholes, cracks, grain boundaries, pores wider than a cell or transport after a reaction, any of which can carry far more in a real film. The potential searched the windows, dropping any hop in which the gas reacts, and it alone shows that a path joins up. DFT converged those of its tops that could be the highest, and their rivals, and then relaxed to both sides of the highest. A ring is a loop of the film's bonds at that top. The gas is followed in straight lines from the top to the minima on both sides, and may cross the smallest ring well before or after the top, which counts only if that ring is still whole. A larger ring is also named if one was found around the gas at the top. A top's lowest vibration is taken for the one along the path, and is left out. The gas's vibrations are harmonic, with the film held. One whose force constant is negative or under 0.05 eV/Å² is listed as soft, and is raised to that wherever it's used. The film's strain energy is that of its atoms as they stand, with the gas taken away, minus the relaxed film's. Two of the film's atoms count as bonded up to 0.33 Å beyond their covalent radii's sum, but not a metal to a metal, Si or Ge, nor two cations that only share an edge. A bond is listed as broken or made only if their distance also changes by more than 0.5 Å.", "cells_with_a_value": 5, "doubts": ["Some of these results are doubtful; see the notes after them."], "median_barrier_to_permeation_eV": {"r²SCAN+rVV10": 3.38, "rev-vdW-DF2": 3.37, "PBE0-D3(BJ)": 3.51, "r²SCAN": 3.7}, "methods_with_dispersion_agree_on_that": {"on_the_sign": true, "spread_eV": 0.14, "as_a_percent_of_r²SCAN+rVV10's": 4}, "median_barrier_to_diffusion_eV": {"r²SCAN+rVV10": 3.22, "rev-vdW-DF2": 3.06, "PBE0-D3(BJ)": 3.29, "r²SCAN": 3.24}, "r²SCAN+rVV10's_medians_with_the_gas's_zero-point_energy_eV": {"permeation": 3.42, "diffusion": 3.23}, "rough_permeability": {"about": "By transition-state theory at each cell's highest top alone: (kT/h) × (q_top/q_gas) × exp(−E/kT) × L²/(3V) ÷ RT. E is the barrier to permeation with no zero-point energy, L the path's repeat and V the cell's volume. q_top is the partition function of the gas's vibrations there, less the lowest, and q_gas the free ideal gas's in a unit volume, both from the bottoms of their wells. Every method takes r²SCAN+rVV10's vibrations. For a dilute gas, the flux through a film is this times the difference in pressure, divided by the thickness. It leaves out other paths and tops, tunnelling, the film's own motion and any change in the film on heating. It's therefore uncertain by a power of ten at best, and by many where the barrier is high, the film is cold or the cells differ.", "median_log10_of_mol_per_m_s_Pa": {"25 °C": {"r²SCAN+rVV10": -72.0, "rev-vdW-DF2": -71.8, "PBE0-D3(BJ)": -74.2, "r²SCAN": -77.4}, "200 °C": {"r²SCAN+rVV10": -50.8, "rev-vdW-DF2": -50.6, "PBE0-D3(BJ)": -52.1, "r²SCAN": -54.1}, "400 °C": {"r²SCAN+rVV10": -40.0, "rev-vdW-DF2": -39.9, "PBE0-D3(BJ)": -40.9, "r²SCAN": -42.3}, "900 °C": {"r²SCAN+rVV10": -29.0, "rev-vdW-DF2": -29.0, "PBE0-D3(BJ)": -29.6, "r²SCAN": -30.4}}, "r²SCAN+rVV10's_in_each_cell": {"25 °C": [-88.5, -91.4, -66.5, -72.0, -65.0], "200 °C": [-61.0, -62.9, -47.3, -50.8, -46.3], "400 °C": [-47.1, -48.5, -37.5, -40.0, -36.9], "900 °C": [-33.0, -33.9, -27.7, -29.0, -27.3]}}, "by_cell": {"cell 1": {"search": "The potential tried 72 windows and relaxed 48 hops among 39 sites, in 28,684 force calls. The path repeats after 15.6 Å. DFT was run at 2 of its 20 tops, and at 1 of rival paths.", "highest_top": {"energy_above_the_free_gas_eV": {"r²SCAN+rVV10": 4.38, "rev-vdW-DF2": 4.49, "PBE0-D3(BJ)": 4.36, "r²SCAN": 4.69}, "r²SCAN+rVV10": {"it_is": "a converged saddle", "zero-point_energy_above_the_free_gas's_eV": 0.04, "gas's_wavenumbers_per_cm": [210, 350], "nearest_contacts_Å": "Ar···Hf 2.42, Ar···O 2.51, Ar···O 2.58, Ar···N 2.60, Ar···O 2.60, Ar···Hf 2.83", "gas's_Bader_charge": -0.03, "from_its_centre_to_the_untouched_film's_nearest_atom_Å": 1.85, "film's_largest_move_Å": "Hf 1.38", "film's_strain_energy_eV": 2.38, "part_of_that_which_stays_once_the_film_is_relaxed_without_the_gas_eV": 0.31, "film's_bonds_changed": {"broken": {"Hf–N": 1, "Hf–O": 3}, "made": {"Hf–N": 1, "Hf–O": 1}}, "film's_atoms_within_4_Å_of_that_centre": "Hf 0.92 1.72 1.44; O -0.49 -0.52 -2.40; O -0.61 0.78 2.38; N 1.40 -2.14 -0.47; O -2.59 0.09 0.19; Hf -1.82 -1.68 -1.37; O -0.92 2.52 -1.09; O 2.30 1.76 0.04; Si 1.47 -2.25 1.24; O 2.31 -0.85 1.68; Hf 1.81 -0.79 -2.24; O 1.42 1.30 -2.34; N 0.05 -2.35 2.18; Hf -0.70 1.46 -2.82; O -2.09 -2.43 0.58; Hf -2.48 -0.03 2.35; Si 2.28 2.38 -1.43; Si -1.01 -3.46 1.33; O 0.44 3.53 1.66; O 3.61 -0.94 -1.33"}}, "barrier_to_diffusion_eV": {"r²SCAN+rVV10": 3.54, "rev-vdW-DF2": 3.53, "PBE0-D3(BJ)": 3.41, "r²SCAN": 3.51}, "the_step_across_that_top_in_r²SCAN+rVV10": {"gas's_move_Å": 1.6, "film's_largest_move_Å": 2.8, "smallest_ring_found_that_the_gas_passes_through": "Hf₄SiO₅", "top_above_the_minima_on_its_two_sides,_at_the_relaxations'_settings_eV": [1.75, 0.52]}}, "cell 2": {"search": "The potential tried 74 windows and relaxed 64 hops among 40 sites, in 39,883 force calls. The path repeats after 11.5 Å. DFT was run at 3 of its 10 tops, and at 9 of rival paths.", "highest_top": {"energy_above_the_free_gas_eV": {"r²SCAN+rVV10": 4.53, "rev-vdW-DF2": 4.61, "PBE0-D3(BJ)": 4.59, "r²SCAN": 4.84}, "r²SCAN+rVV10": {"it_is": "the highest of a few structures that were relaxed across the path, as no saddle converged near the proposed one", "zero-point_energy_above_the_free_gas's_eV": 0.04, "gas's_wavenumbers_per_cm": [260, 310], "nearest_contacts_Å": "Ar···O 2.51, Ar···O 2.51, Ar···Hf 2.54, Ar···Hf 2.56, Ar···O 2.57, Ar···O 2.62", "gas's_Bader_charge": -0.01, "from_its_centre_to_the_untouched_film's_nearest_atom_Å": 1.04, "film's_largest_move_Å": "O 1.63", "film's_strain_energy_eV": 3.17, "film's_bonds_changed": {"broken": {"Hf–O": 3}, "made": {"Hf–O": 2}}, "film's_atoms_within_4_Å_of_that_centre": "O -0.72 0.67 2.31; O 0.23 2.10 -1.37; Hf -1.06 -2.22 -0.60; Hf 2.55 -0.23 -0.05; O -0.41 -1.14 -2.27; O 1.71 1.47 1.33; O -1.88 -1.58 1.27; Si 0.30 1.91 2.16; O -2.30 1.89 0.31; O 2.37 0.41 -1.82; Si -1.96 -0.43 2.44; Hf 0.97 0.05 -3.22; O 2.47 -1.58 1.76; O -0.24 3.25 1.36; Hf -1.28 3.26 -0.69; N 2.92 -2.19 -0.65; O 0.50 -2.10 3.08; N -0.13 -3.67 0.82"}}, "barrier_to_diffusion_eV": {"r²SCAN+rVV10": 4.88, "rev-vdW-DF2": 4.89, "PBE0-D3(BJ)": 4.89, "r²SCAN": 4.91}}, "cell 3": {"search": "The potential tried 71 windows and relaxed 11 hops among 22 sites, in 8,544 force calls. The path repeats after 11.2 Å. DFT was run at 1 of its 3 tops, and at 1 of rival paths.", "highest_top": {"energy_above_the_free_gas_eV": {"r²SCAN+rVV10": 3.06, "rev-vdW-DF2": 3.13, "PBE0-D3(BJ)": 2.99, "r²SCAN": 3.35}, "r²SCAN+rVV10": {"it_is": "a converged saddle", "zero-point_energy_above_the_free_gas's_eV": 0.04, "gas's_wavenumbers_per_cm": [290, 300], "nearest_contacts_Å": "Ar···O 2.43, Ar···O 2.49, Ar···N 2.54, Ar···N 2.77, Ar···N 2.83, Ar···Si 2.93", "gas's_Bader_charge": -0.04, "from_its_centre_to_the_untouched_film's_nearest_atom_Å": 2.06, "film's_largest_move_Å": "O 0.38", "film's_strain_energy_eV": 1.06, "film's_bonds_changed": "none", "film's_atoms_within_4_Å_of_that_centre": "O -0.21 -0.88 -2.25; O 1.63 -0.90 1.66; N -1.00 2.30 -0.39; N -0.41 -2.70 0.45; N 0.26 1.65 2.29; Si 1.05 -2.39 1.34; Si -0.25 2.72 1.12; Si 1.19 0.30 2.73; Hf -1.14 -2.44 -1.57; Si 0.02 2.59 -1.77; O -3.11 0.43 -0.93; Si -2.72 1.95 -0.48; O -2.07 -1.40 2.28; Si -2.03 -2.49 1.14; O 1.65 2.49 -1.81; Si 0.10 0.05 -3.50; N -0.39 1.71 -3.19; O 2.89 2.25 0.49; N -3.02 -2.24 -0.26; O 1.73 0.05 -3.53; O 0.28 -0.30 3.94; Si -3.61 -1.05 -1.33"}}, "barrier_to_diffusion_eV": {"r²SCAN+rVV10": 2.73, "rev-vdW-DF2": 2.65, "PBE0-D3(BJ)": 2.6, "r²SCAN": 2.73}, "the_step_across_that_top_in_r²SCAN+rVV10": {"gas's_move_Å": 4.1, "film's_largest_move_Å": 0.7, "smallest_ring_found_that_the_gas_passes_through": "HfSi₅N₄O₂", "top_above_the_minima_on_its_two_sides,_at_the_relaxations'_settings_eV": [1.19, 2.01]}}, "cell 4": {"search": "The potential tried 72 windows and relaxed 25 hops among 31 sites, in 15,319 force calls. The path repeats after 11.1 Å. DFT was run at 1 of its 4 tops, and at 1 of rival paths.", "highest_top": {"energy_above_the_free_gas_eV": {"r²SCAN+rVV10": 3.38, "rev-vdW-DF2": 3.37, "PBE0-D3(BJ)": 3.51, "r²SCAN": 3.7}, "r²SCAN+rVV10": {"it_is": "a converged saddle", "zero-point_energy_above_the_free_gas's_eV": 0.04, "gas's_wavenumbers_per_cm": [260, 310], "nearest_contacts_Å": "Ar···N 2.50, Ar···N 2.54, Ar···Hf 2.60, Ar···Hf 2.60, Ar···N 2.61, Ar···O 2.68", "gas's_Bader_charge": -0.04, "from_its_centre_to_the_untouched_film's_nearest_atom_Å": 2.22, "film's_largest_move_Å": "N 0.45", "film's_strain_energy_eV": 1.02, "film's_bonds_changed": "none", "film's_atoms_within_4_Å_of_that_centre": "N 2.39 0.59 0.41; N 0.52 -2.49 -0.07; Hf -1.65 -2.01 0.05; Hf 1.08 2.36 0.17; N -1.00 2.38 -0.38; O -2.27 -0.02 -1.42; O -1.94 -0.90 1.71; Hf 2.48 -1.42 -0.02; Si -2.34 1.52 -0.90; O -3.26 1.33 0.47; O -0.03 -1.12 -3.47; O -1.98 -2.36 -2.00; O 0.18 3.30 1.70; Hf -1.91 2.88 1.45; O -0.99 1.48 -3.32; O 1.59 3.05 -1.55; O 0.21 -1.53 3.44; Hf -1.83 -0.51 -3.35; Si 3.35 1.18 1.64"}}, "barrier_to_diffusion_eV": {"r²SCAN+rVV10": 3.22, "rev-vdW-DF2": 3.06, "PBE0-D3(BJ)": 3.29, "r²SCAN": 3.24}, "the_step_across_that_top_in_r²SCAN+rVV10": {"gas's_move_Å": 3.8, "film's_largest_move_Å": 0.4, "smallest_ring_found_that_the_gas_passes_through": "Hf₃SiN₃O", "top_above_the_minima_on_its_two_sides,_at_the_relaxations'_settings_eV": [1.97, 2.31]}}, "cell 5": {"search": "The potential tried 71 windows and relaxed 11 hops among 16 sites, in 9,719 force calls. The path repeats after 11.6 Å. DFT was run at 1 of its 3 tops, and at 0 of rival paths.", "highest_top": {"energy_above_the_free_gas_eV": {"r²SCAN+rVV10": 2.96, "rev-vdW-DF2": 3.15, "PBE0-D3(BJ)": 2.98, "r²SCAN": 3.25}, "r²SCAN+rVV10": {"it_is": "a converged saddle", "zero-point_energy_above_the_free_gas's_eV": 0.04, "gas's_wavenumbers_per_cm": [300, 350], "nearest_contacts_Å": "Ar···O 2.43, Ar···O 2.47, Ar···Hf 2.49, Ar···O 2.61, Ar···Hf 2.64, Ar···O 2.71", "gas's_Bader_charge": 0.0, "from_its_centre_to_the_untouched_film's_nearest_atom_Å": 1.83, "film's_largest_move_Å": "O 0.67", "film's_strain_energy_eV": 1.15, "film's_bonds_changed": "none", "film's_atoms_within_4_Å_of_that_centre": "O -2.34 -0.49 -0.43; O 1.72 -1.60 0.77; Hf -0.29 2.45 -0.33; O 1.61 1.87 -0.82; Hf 2.64 0.04 0.01; O -1.00 1.96 1.57; O -0.82 -2.60 0.41; Si -2.14 -1.69 0.67; Si 0.78 -2.74 0.06; O -1.79 -0.89 2.08; N -1.14 1.50 -2.35; O 0.80 -2.44 -1.59; O 2.85 1.31 1.56; Si -3.19 -0.19 -1.76; N 0.74 3.66 1.15; O -2.61 2.88 -0.47; Si -0.29 3.15 2.41"}}, "barrier_to_diffusion_eV": {"r²SCAN+rVV10": 2.89, "rev-vdW-DF2": 2.97, "PBE0-D3(BJ)": 2.86, "r²SCAN": 2.9}, "the_step_across_that_top_in_r²SCAN+rVV10": {"gas's_move_Å": 5.9, "film's_largest_move_Å": 0.6, "smallest_ring_found_that_the_gas_passes_through": "Hf₂Si₄N₂O₄", "top_above_the_minima_on_its_two_sides,_at_the_relaxations'_settings_eV": [1.6, 2.9]}}}, "notes_on_the_results": {"doubts": ["The relaxations from the two sides of cell 2's highest top ended in about the same place, so DFT hasn't shown what it joins.", "At cell 3's lowest site, the film's relaxation with the gas taken out failed, so that energy may include a settling of the film's own."]}, "run_times": ["r²SCAN+rVV10 relaxation and vibrations of the free gas, in VASP (1 atoms): 98 s on 16 vCPUs (Intel Xeon).", "single points in r²SCAN+rVV10, then rev-vdW-DF2, then r²SCAN, then PBE0-D3(BJ), in VASP, 16 runs (1 to 111 atoms): 177 to 3,748 s each on 16 vCPUs (AMD EPYC, Intel Xeon).", "r²SCAN+rVV10 relaxation of the film alone, in VASP, 10 runs (110 atoms): 228 to 1,183 s each on 16 vCPUs (AMD EPYC, Intel Xeon).", "the search for sites and paths with the learned potential PET-MAD-S 1.6, 5 runs (111 atoms): 1,043 to 7,267 s each on 16 vCPUs (AMD EPYC, Intel Xeon).", "r²SCAN+rVV10 relaxation of the gas at a site, in VASP, 10 runs (111 atoms): 183 to 382 s each on 16 vCPUs (AMD EPYC, Intel Xeon).", "r²SCAN+rVV10 search for the saddle at a top, in VASP, 20 runs (111 atoms): 435 to 4,198 s each on 16 vCPUs (AMD EPYC, Intel Xeon).", "r²SCAN+rVV10 relaxations from both sides of the highest top, in VASP, 5 runs (111 atoms): 1,296 to 4,568 s each on 16 vCPUs (AMD EPYC).", "single points in r²SCAN+rVV10, in VASP, 10 runs (110 atoms): 338 to 705 s each on 16 vCPUs (AMD EPYC, Intel Xeon).", "r²SCAN+rVV10 vibrations of the gas in the held film, in VASP, 10 runs (111 atoms): 502 to 1,197 s each on 16 vCPUs (AMD EPYC, Intel Xeon).", "a relaxation of the film alone, in VASP, with no result: 920 s on 16 vCPUs (Intel Xeon)."]}